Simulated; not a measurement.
{"formula": "Ti2Pd3In", "space_group": "P-3m1", "property": "plasma frequency and Fermi velocity", "method": {"name": "r²SCAN", "program": "The DFT code and BoltzTraP2 26.3.1", "known_error": "In our tests on 28 metals, its plasma frequencies missed the measured ones by 13% in the median and were mostly too high, most of all in the magnets Fe and FeSn, at 1.7 and 2.6 times the measured."}, "notes": ["BoltzTraP2 interpolated the bands from 846 irreducible k-points. The sums over the Fermi surface are at 300 K, without spin–orbit coupling. The plasma frequency is Drude's, unscreened. All electrons are taken to have one mean free path λ, which isn't calculated. Correlations that make electrons heavier are left out."], "structure": {"cell": {"a": 4.495, "c": 11.179}, "sites": [["Ti", "1a", 0, 0, 0], ["Ti", "1b", 0, 0, 0.5], ["Ti", "2d", "1/3", "2/3", 0.1736], ["Pd", "2c", 0, 0, 0.2315], ["Pd", "2d", "1/3", "2/3", 0.4262], ["Pd", "2d", "1/3", "2/3", 0.9389], ["In", "2d", "1/3", "2/3", 0.6725]], "relaxed_in": "r²SCAN", "starting_structure": "a calculated one from the Alexandria database"}, "values": {"plasma_frequency_eV": 2.21, "rms_fermi_velocity_1e5_m_per_s": 1.85, "resistivity_times_mean_free_path_1e-16_ohm_m2": 21.4, "lowest_plasma_frequency_eV": 2.03, "highest_plasma_frequency_eV": 2.29, "resistivity_times_mean_free_path_along_best_axis_1e-16_ohm_m2": 20.1, "resistivity_times_mean_free_path_along_worst_axis_1e-16_ohm_m2": 24.8}, "ground_state": {"method": "r²SCAN", "program": "dft", "energy_above_hull_meV_per_atom": 22, "magnetic_order": "none"}, "notes_on_the_results": {"notes": ["The plasma frequency is 2.29 eV in the ab plane and 2.03 along c, with a root mean square of 2.21. On their own k-mesh, these sums have 0.89 states per eV and atom at the Fermi level.", "The resistivity times λ is 20.1 × 10⁻¹⁶ Ω m² in the ab plane and 24.8 along c, with a harmonic mean of 21.4."]}, "run_times": {"this_property": ["r²SCAN single point with band energies (12 atoms, 243 k-points, bands at 60 k-points): 23 s on 4 vCPUs (AMD EPYC).", "r²SCAN single point with band energies, 6 runs (12 atoms, 243 k-points): from 11 s (bands at 119 k-points) to 36 s (bands at 846 k-points) on 16 vCPUs (AMD EPYC), summing to 2.1 min.", "BoltzTraP2, band interpolation and Boltzmann transport, 4 runs (12 atoms, 7 bands): from 3 s (60 irreducible k-points) to 7 s (846 irreducible k-points) on 4 vCPUs (AMD EPYC), summing to 16 s.", "Together these used 37 vCPU-minutes."]}}